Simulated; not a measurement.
{"title": "The resistivity that dilute F adds to Mo3Al", "method": "Plane-wave PAW DFT in our DFT code, at 570 eV with a Fermi–Dirac smearing of 0.1 eV. In a small cell of 64 sites, r²SCAN relaxed each defect from one or more shaken starts with no symmetry, and the lowest end was searched for lower electronic and magnetic states in each functional but LAK, which is run without spin, and only where r²SCAN finds no moment. A moment that gains under 0.01 eV is dropped. That form, and up to two within 0.2 eV of it, were then relaxed with their symmetry held in a large cell of 216 sites at the crystal's own lattice, which chose between them. The resistivity is that of a lone defect in the infinite metal, to all orders in the large cell's self-consistent potential (on 3×3×3 k-points), and is averaged over its equivalent sites and orientations. One at.% is one defect for each 100 of the crystal's atoms. PBEsol, RPBE and LAK take the same structure, scaled to their own volume of the crystal. It's the cold, dilute limit, with no phonons, clusters or Kondo effect, and with no spin–orbit coupling unless that is named.", "our tests": "In our r²SCAN tests on about ten symmetric defects in six good metals, a denser mesh or a smearing of 0.04 eV changed the resistivity by at most 2%, and a cell of half the size by at most 4% (or 5% for one very weak scatterer). On 28 impurities' places, about twice as many fresh starts of the same kinds found nothing lower by more than about 0.01 eV, but other kinds of start often did. The functionals' spread is no bound on the error. Every guest between the sites also had a separate search, which began with it in a host atom's place. That found a lower form for about one in twelve, all in compounds, and their records give that form or tell of it. About half of all the guests between the sites also had a wider search in VASP, which led to a form lower than ours for about 4% of them, so some of the rest probably have one too. Where H, B, C, N, O, F, P, S, Cl or Ar stands for a host atom, it was also searched from farther off that site. That found a lower form or pair at about one site in five, as their records say. Other guests had that search only in a few roomy hosts. About 600 of the searched sites also had a wider search in VASP, which led to a still lower form or pair at about 4% of them, so some of the rest probably have one too.", "lab check": "This method passed its lab check on elemental metals. The main method differed from the measured residual resistivities of 67 solutes and vacancies, in 12 elemental metals, by 30% on average, where our limit for passing is 35%. The 6 vacancies were off by a factor of 1.6 on average (5 too high), and the 12 solutes in cobalt by a factor of 1.6 on average (11 too low). The worst was a magnetic solute, too low by a factor of 4.9 in r²SCAN, but within a quarter in three other functionals. The main method differed from 6 less certain values, among them Ru's only two, by a factor of 2.3 on average. We found no measurement for Rh, Ir or a compound.", "host": {"formula": "Mo3Al", "structure": "A15", "space group": "Pm-3n (223)", "a, b and c in r²SCAN, Å": [4.947, 4.947, 4.947]}, "defects": [{"defect": "F between the sites", "the added resistivity in the dilute limit, in µΩ·cm per at.%, as a mean over directions": {"r²SCAN": 24.4, "PBEsol": 24.2, "RPBE": 24.6, "LAK": 25.1}, "the methods' range, as % of their mean": 4, "that resistivity from the small cell, in r²SCAN": {"relaxed": 23.5}, "the relaxed defect, in r²SCAN": {"nearest atoms' distances from it, Å (and those of their sites in the perfect crystal)": ["1 Al at 1.75 (1.42)", "1 Mo at 2.06 (1.82)", "2 Mo at 2.07 (1.85)"], "largest move of a host atom, Å": 0.33, "swelling of the crystal at a fixed number of sites, Å³, from the stress": 12.5, "Bader charge, e": -0.93, "host atoms' median Bader charges, e": {"Al": 1.18, "Mo": -0.39}}, "search": {"starts": 5, "of which ended in this form": 3, "next lowest ends, in r²SCAN": [{"eV higher, in the large cell": 0.1, "nearest atoms": {"Al": 1, "Mo": 3}, "shortest distance, Å": 1.77}, {"eV higher, in the small cell": 0.9, "nearest atoms": {"Mo": 4}, "shortest distance, Å": 2.01}]}}, {"defect": "F bound to a vacancy on the Al site", "the added resistivity in the dilute limit, in µΩ·cm per at.%, as a mean over directions": {"r²SCAN": 21.4, "PBEsol": 21.8, "RPBE": 22.0, "LAK": 21.0}, "the methods' range, as % of their mean": 5, "that resistivity from the small cell, in r²SCAN": {"relaxed": 21.1, "with the host's atoms left on their sites": 20.9}, "the relaxed defect, in r²SCAN": {"nearest atoms' distances from it, Å (and those of their sites in the perfect crystal)": ["1 Mo at 2.14 (2.17)", "2 Mo at 2.15 (2.08)"], "largest move of a host atom, Å": 0.08, "distance from the site's middle, Å": 0.91, "swelling of the crystal at a fixed number of sites, Å³, from the stress": 0.0, "Bader charge, e": -0.78, "host atoms' median Bader charges, e": {"Al": 1.17, "Mo": -0.39}}, "search": {"starts": 6, "of which ended in this form": 6}}, {"defect": "F bound to a vacancy on the Mo site", "the added resistivity in the dilute limit, in µΩ·cm per at.%, as a mean over directions": {"r²SCAN": 51.7, "PBEsol": 52.9, "RPBE": 51.9, "LAK": 48.8}, "the methods' range, as % of their mean": 8, "that resistivity from the small cell, in r²SCAN": {"relaxed": 51.5, "with the host's atoms left on their sites": 49.1}, "the relaxed defect, in r²SCAN": {"nearest atoms' distances from it, Å (and those of their sites in the perfect crystal)": ["1 Al at 1.87 (1.80)", "1 Mo at 2.16 (2.13)", "1 Mo at 2.22 (2.16)"], "largest move of a host atom, Å": 0.12, "distance from the site's middle, Å": 1.14, "swelling of the crystal at a fixed number of sites, Å³, from the stress": 1.1}, "search": {"starts": 6, "of which ended in this form": 3, "next lowest ends, in r²SCAN": [{"eV higher, in the large cell": 0.12, "nearest atoms": {"Mo": 3, "Al": 1}, "shortest distance, Å": 2.2}]}}], "where it sits": {"about": "Each place's energy over the lowest one's, in eV, with any host atom that it replaces returned to the crystal. Vibrations are left out, and this doesn't say how much dissolves. The energies depend on the host's chemical potentials, and are given at the two outer bounds, where one of its own point defects costs nothing. A compound that forms a second phase first can stop an eV or more short of either. A functional is left out if those defects lack it, or if in it they would form by themselves. A place that is lowest at both bounds is lowest at any composition, and otherwise these don't settle it.", "at the bound that is rich in Mo": {"between the sites": {"r²SCAN": 0.48, "PBEsol": 0.48, "RPBE": 0.5}, "bound to a vacancy on the Al site": {"r²SCAN": 0.0, "PBEsol": 0.0, "RPBE": 0.0}, "bound to a vacancy on the Mo site": {"r²SCAN": 1.03, "PBEsol": 0.92, "RPBE": 0.76}}, "at the bound that is rich in Al": {"between the sites": {"r²SCAN": 0.14, "PBEsol": 0.24, "RPBE": 0.37}, "bound to a vacancy on the Al site": {"r²SCAN": 1.73, "PBEsol": 1.8, "RPBE": 1.76}, "bound to a vacancy on the Mo site": {"r²SCAN": 0.0, "PBEsol": 0.0, "RPBE": 0.0}}, "halfway between those": {"between the sites": {"r²SCAN": 0.0, "PBEsol": 0.0, "RPBE": 0.06}, "bound to a vacancy on the Al site": {"r²SCAN": 0.56, "PBEsol": 0.53, "RPBE": 0.5}, "bound to a vacancy on the Mo site": {"r²SCAN": 0.21, "PBEsol": 0.1, "RPBE": 0.0}}}, "series": ["The resistivity of F between the sites in conductors for wiring", "The resistivity of foreign atoms between the sites of Mo3Al", "The resistivity of F in place of an atom in conductors for wiring", "The resistivity of foreign atoms on the Al site of Mo3Al", "The resistivity of foreign atoms on the Mo site of Mo3Al"], "structures, in r²SCAN": {"crystal": {"primitive vectors, Å": [[4.9469, 0.0, 0.0], [0.0, 4.9469, 0.0], [0.0, 0.0, 4.9469]], "atoms, Å": ["Al 0 0 0", "Al 2.4735 2.4735 2.4735", "Mo 1.2367 0 2.4735", "Mo 3.7102 0 2.4735", "Mo 0 2.4735 1.2367", "Mo 0 2.4735 3.7102", "Mo 2.4735 3.7102 0", "Mo 2.4735 1.2367 0"], "supercell, in primitive vectors": [[3, 0, 0], [0, 3, 0], [0, 0, 3]]}, "F between the sites": {"place in the crystal, Å": [0.0, 0.652, 1.258], "nearest atoms, from there": ["F 0 0 0", "Al 0 -0.8 -1.557", "Mo 0 2.062 -0.057", "Mo 1.354 -0.721 1.391", "Mo -1.354 -0.721 1.391", "Mo 2.541 0.607 -1.298", "Mo -2.541 0.607 -1.298", "Mo 0 1.835 2.469", "Mo 0 1.873 -2.512", "Mo 0 -3.169 -0.006", "Al 2.484 1.824 1.21", "Al -2.484 1.824 1.21", "Mo 2.486 -1.88 -1.253", "Mo -2.486 -1.88 -1.253", "Al 0 -0.656 3.734", "Mo 3.743 -0.662 1.237", "Mo -3.743 -0.662 1.237", "Mo 0 -3.146 2.47", "Mo 0 -3.182 -2.509", "Mo 1.253 -0.638 -3.802", "Mo -1.253 -0.638 -3.802", "Mo 2.48 3.08 -1.269", "Mo -2.48 3.08 -1.269", "Al 2.484 -3.149 1.223", "Al -2.484 -3.149 1.223", "Mo 2.484 0.578 3.697", "Mo -2.484 0.578 3.697"]}, "F bound to a vacancy on the Al site": {"place in the crystal, Å": [0.0, 0.0, 0.0], "nearest atoms, from there": ["F 0.335 0.841 0", "Mo -2.423 -1.206 0", "Mo 0.006 -2.419 1.225", "Mo 0.006 -2.419 -1.225", "Mo 2.45 1.19 0", "Mo -1.229 -0.008 2.47", "Mo -1.229 -0.008 -2.47", "Mo 2.498 -1.261 0", "Mo 1.241 -0.019 2.509", "Mo 1.241 -0.019 -2.509", "Mo -2.51 1.24 0", "Mo -0.005 2.506 1.309", "Mo -0.005 2.506 -1.309", "Al -2.469 -2.471 2.47", "Al -2.469 -2.471 -2.47", "Al -2.472 2.472 2.479", "Al -2.472 2.472 -2.479", "Al 2.481 2.468 2.477", "Al 2.481 2.468 -2.477", "Al 2.476 -2.483 2.474", "Al 2.476 -2.483 -2.474", "Mo -2.477 -3.692 0", "Mo 2.484 3.699 0"]}, "F bound to a vacancy on the Mo site": {"place in the crystal, Å": [1.237, 0.0, 2.473], "nearest atoms, from there": ["F 0.584 0.863 0.452", "Mo -2.401 0.015 0.015", "Mo 2.46 -0.106 -0.007", "Al -1.181 0.014 -2.406", "Al 1.172 -2.448 0.006", "Al -1.237 -0.019 2.477", "Al 1.243 2.541 -0.061", "Mo -1.268 -2.497 -1.23", "Mo -1.267 -2.491 1.243", "Mo 1.27 -1.232 -2.511", "Mo 1.264 1.21 2.537", "Mo -1.323 2.531 1.237", "Mo -1.302 2.542 -1.247", "Mo 1.27 -1.293 2.54", "Mo 1.291 1.227 -2.585", "Al -3.711 -2.457 0.004", "Al 3.717 -0.009 2.464", "Al 3.723 -0.004 -2.471", "Al -3.733 2.466 -0.003", "Mo 1.227 3.691 2.464", "Mo -3.686 -1.23 -2.475", "Mo 3.69 -2.471 -1.234", "Mo -1.232 -2.455 -3.703", "Mo 3.691 -2.478 1.236", "Mo 3.7 2.473 1.225"]}}, "run_times": ["r²SCAN relaxation of the perfect crystal in our DFT code (8 atoms): 12 s on 8 vCPUs (AMD EPYC).", "r²SCAN relaxations from several starts, without symmetry, in our DFT code, 3 runs (64 to 65 atoms): 1,242 to 2,571 s each on 16 vCPUs (AMD EPYC, AMD EPYC 9755, Intel Xeon 6975P-C).", "r²SCAN relaxation in our DFT code, in which at least one calculation stopped for want of memory, 4 runs: 341 to 526 s each on 16 vCPUs (AMD EPYC 9755, Intel Xeon, Intel Xeon 6975P-C).", "r²SCAN relaxation in our DFT code, 4 runs (216 to 217 atoms): 29 to 62 s each on one H100.", "r²SCAN relaxation in our DFT code (217 atoms): 589 s on 16 vCPUs (AMD EPYC).", "r²SCAN search for lower electronic states in our DFT code, 3 runs (64 to 65 atoms): 904 to 1,280 s each on 16 vCPUs (AMD EPYC 9755, Intel Xeon 6975P-C).", "PBEsol stresses of the perfect crystal, for its volume, in our DFT code (8 atoms): 11 s on 8 vCPUs (AMD EPYC).", "PBEsol search for lower electronic states in our DFT code, 3 runs (64 to 65 atoms): 362 to 578 s each on 16 vCPUs (Intel Xeon, Intel Xeon 6975P-C).", "RPBE stresses of the perfect crystal, for its volume, in our DFT code (8 atoms): 11 s on 8 vCPUs (AMD EPYC).", "RPBE search for lower electronic states in our DFT code, 3 runs (64 to 65 atoms): 218 to 536 s each on 16 vCPUs (AMD EPYC, Intel Xeon, Intel Xeon 6975P-C).", "r²SCAN residual resistivity in our DFT code, in which at least one calculation stopped for want of memory, 2 runs: 822 to 1,009 s each on 16 vCPUs (Intel Xeon).", "r²SCAN residual resistivity in our DFT code, 2 runs (216 to 217 atoms): 36 to 50 s each on one H100.", "PBEsol residual resistivity in our DFT code, 2 runs (216 to 217 atoms): 391 to 1,043 s each on 16 vCPUs (AMD EPYC 9R45, Intel Xeon).", "RPBE residual resistivity in our DFT code, 2 runs (216 to 217 atoms): 789 to 1,077 s each on 16 vCPUs (AMD EPYC 9755, Intel Xeon 6975P-C).", "LAK stresses of the perfect crystal, for its volume, in our DFT code (8 atoms): 19 s on 8 vCPUs (AMD EPYC).", "LAK residual resistivity in our DFT code, in which at least one calculation stopped for want of memory, 3 runs: 107 to 758 s each on 16 vCPUs (AMD EPYC, Intel Xeon, Intel Xeon Platinum 8488C).", "LAK residual resistivity in our DFT code, 3 runs (216 to 217 atoms): 39 to 45 s each on one H100.", "r²SCAN residual resistivity in our DFT code, 6 runs (64 to 216 atoms): 164 to 991 s each on 16 vCPUs (AMD EPYC 9755, AMD EPYC 9R45, Intel Xeon, Intel Xeon 6975P-C).", "r²SCAN single point on the perfect supercell in our DFT code, 2 runs (64 to 216 atoms): 9 to 62 s each on 16 vCPUs (AMD EPYC).", "PBEsol single point on the perfect supercell in our DFT code (216 atoms): 30 s on 16 vCPUs (AMD EPYC).", "RPBE single point on the perfect supercell in our DFT code (216 atoms): 44 s on 16 vCPUs (AMD EPYC).", "r²SCAN stresses of the perfect crystal, for its volume, in our DFT code (8 atoms): 13 s on 8 vCPUs (AMD EPYC).", "PBEsol residual resistivity in our DFT code, in which at least one calculation stopped for want of memory: 258 s on 16 vCPUs (Intel Xeon 6975P-C).", "PBEsol residual resistivity in our DFT code (216 atoms): 40 s on one H100.", "RPBE residual resistivity in our DFT code, in which at least one calculation stopped for want of memory: 311 s on 16 vCPUs (Intel Xeon Platinum 8488C).", "RPBE residual resistivity in our DFT code (216 atoms): 35 s on one H100."]}